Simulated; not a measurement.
{"formula": "PaFeNiH6", "space_group": "P-6m2", "property": "band gap", "method": {"name": "HSE06, without phonons or spin–orbit coupling", "program": "dft", "known_error": "In our tests HSE06 closed several narrow gaps, of up to 0.3 eV, and an optical one of 0.75 eV. A zero can also be false where the real crystal has a lower symmetry."}, "notes": ["The remaining notes are on the crystal's structure and ground state.", "Few compounds of Pa have been made, so a missing competing phase is likelier than usual.", "A partly filled 5f shell has several states in r²SCAN, and a calculation can end in one that is up to 0.1 eV per atom above the lowest, with another gap and another ranking of the magnetic orders. In our tests, r²SCAN's volumes for metals with moments on uranium, plutonium or americium ran from 6% too small to 15% too large.", "The ground state's moments on protactinium are the spins alone, without the orbital moments that spin–orbit coupling brings. The real moments on protactinium, and their order, may be quite different, and in many such metals they vanish.", "DFT can miss strong correlation in the 5f bands of protactinium, so the real states at the Fermi level may be quite different.", "r²SCAN can give a metal moments that are too large, or that the real one lacks, and can choose the wrong order."], "caution": "Some of these results are doubtful; see the notes after them.", "values": {"band_gap_eV": 0.0}, "structure": {"cell": {"a": 4.34, "c": 4.144}, "sites": [["Pa", "1a", 0, 0, 0], ["Fe", "1d", "1/3", "2/3", 0.5], ["Ni", "1f", "2/3", "1/3", 0.5], ["H", "6n", 0.499, 0.501, 0.2406]], "relaxed_in": "r²SCAN", "starting_structure": "a calculated one from the Alexandria database"}, "ground_state": {"method": "r²SCAN", "program": "dft", "energy_above_hull_meV_per_atom": 51, "band_gap_eV": 0.0, "band_gap_with_spin_orbit_eV": 0.0, "magnetic_order": "ferrimagnetic"}, "notes_on_the_results": {"notes": ["It isn't counted as a half-metal in HSE06: the minority spin has a gap of 0.75 eV, but the Fermi level lies at or beyond its upper edge.", "HSE06's state is the lower of two that were found with the d or f orbitals filled differently, by 27 meV per atom.", "The remaining notes are on the crystal's structure and ground state.", "Spin–orbit coupling takes the ground state's density of states at the Fermi level from 0.26 to 0.32 per eV per atom."]}, "run_times": {"this_property": ["HSE06 single point with band energies, 4 runs (9 atoms, 252 k-points, bands at 7 k-points, spin-polarised): 3.0 to 8.0 min each on 16 vCPUs, summing to 17 min.", "PBEsol+U single point, 6 runs (9 atoms, 4×4×4 k-mesh, spin-polarised): 8 to 47 s each on 4 vCPUs (Intel Xeon), summing to 2.5 min.", "PBEsol+U search for the lowest filling of the orbitals (9 atoms, 4×4×4 k-mesh, spin-polarised, light settings): 57 s on 4 vCPUs (Intel Xeon).", "Together these used 4.8 vCPU-hours."]}}